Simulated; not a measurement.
{"formula": "Zr6CuSn2", "space_group": "P-62m", "property": "plasma frequency and Fermi velocity", "method": {"name": "r²SCAN", "program": "The DFT code and BoltzTraP2 26.3.1", "known_error": "In our tests on 28 metals, its plasma frequencies missed the measured ones by 13% in the median and were mostly too high, most of all in the magnets Fe and FeSn, at 1.7 and 2.6 times the measured."}, "notes": ["BoltzTraP2 interpolated the bands from 120 irreducible k-points. The sums over the Fermi surface are at 300 K, without spin–orbit coupling. The plasma frequency is Drude's, unscreened. All electrons are taken to have one mean free path λ, which isn't calculated. Correlations that make electrons heavier are left out."], "values": {"plasma_frequency_eV": 3.1, "rms_fermi_velocity_1e5_m_per_s": 3.09, "resistivity_times_mean_free_path_1e-16_ohm_m2": 16.5, "lowest_plasma_frequency_eV": 1.84, "highest_plasma_frequency_eV": 4.7, "resistivity_times_mean_free_path_along_best_axis_1e-16_ohm_m2": 7.38, "resistivity_times_mean_free_path_along_worst_axis_1e-16_ohm_m2": 43.0}, "structure": {"cell": {"a": 7.834, "c": 3.696}, "sites": [["Zr", "3f", 0.3989, 0, 0], ["Zr", "3g", 0.754, 0, 0.5], ["Cu", "1a", 0, 0, 0], ["Sn", "2d", "1/3", "2/3", 0.5]], "relaxed_in": "r²SCAN", "starting_structure": "a calculated one from the Alexandria database"}, "ground_state": {"method": "r²SCAN", "program": "dft", "energy_above_hull_meV_per_atom": 12, "magnetic_order": "none"}, "notes_on_the_results": {"notes": ["The plasma frequency is 1.84 eV in the ab plane and 4.70 along c, with a root mean square of 3.10. On their own k-mesh, these sums have 0.84 states per eV and atom at the Fermi level.", "The resistivity times λ is 43.0 × 10⁻¹⁶ Ω m² in the ab plane and 7.38 along c, with a harmonic mean of 16.5."]}, "run_times": {"this_property": ["r²SCAN single point with band energies (9 atoms, 275 k-points, bands at 49 k-points): 22 s on 4 vCPUs (AMD EPYC).", "r²SCAN single point with band energies, 2 runs (9 atoms, 275 k-points): 14 s (bands at 120 k-points) and 42 s (bands at 320 k-points) on 16 vCPUs.", "BoltzTraP2, band interpolation and Boltzmann transport, 2 runs (9 atoms, 8 bands): 2 s (49 irreducible k-points) and 3 s (120 irreducible k-points) on 4 vCPUs (AMD EPYC).", "Together these used 17 vCPU-minutes."]}}